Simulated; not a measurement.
{"formula": "KVOF4", "space_group": "P2_1/c", "property": "relaxed structure and formation energy", "method": {"name": "r²SCAN", "program": "dft", "known_error": "On oxides and halides in our tests, it missed measured formation enthalpies by 0.07 eV per atom and volumes by 1% on average. Its competing phases and elements may have used any of our builds. Put on one zero, their energies agreed within 0.13 meV per atom in nine of ten, but about one magnetic run in fifty ended in another state."}, "notes": ["The hull is built from a list of measured and predicted phases of these elements, in the same method. Most of those were relaxed by a learned potential and then loosely by DFT, which in a few left the potential's cell as it was.", "In our tests the cohesive energies of 22 transition metals missed by 0.4 eV per atom on average, and a compound carries its elements' errors in proportion.", "A label such as F1 counts that element's sites, in the structure's order.", "The formation energy is relative to bcc K, bcc V, O₂ molecules and F₂ molecules.", "Our list of phases has no other structure of this formula, so none was compared.", "In a chromate or an alkali metal's vanadate, the gap in r²SCAN can be too wide, as four were by 15 to 23% in our tests."], "structure": {"cell": {"a": 5.516, "b": 13.474, "c": 5.453, "beta": 95.6}, "sites": [["K", "4e", 0.2284, 0.1196, 0.0134], ["V", "4e", 0.2924, 0.6452, 0.977], ["O", "4e", 0.2122, 0.5837, 0.2001], ["F", "4e", 0.0261, 0.7181, 0.8822], ["F", "4e", 0.2108, 0.5639, 0.7185], ["F", "4e", 0.396, 0.1078, 0.5322], ["F", "4e", 0.4226, 0.7434, 0.6424]], "relaxed_in": "r²SCAN", "before_relaxation": {"source": "a calculated one from the Materials Project", "space_group": "P2_1/c", "cell": {"a": 5.685, "b": 14.002, "c": 5.642, "beta": 95.85}, "sites": [["K", "4e", 0.2307, 0.1229, 0.0457], ["V", "4e", 0.284, 0.6461, 0.9445], ["O", "4e", 0.2014, 0.5861, 0.1646], ["F", "4e", 0.0197, 0.7169, 0.8465], ["F", "4e", 0.2039, 0.5655, 0.6896], ["F", "4e", 0.4085, 0.1079, 0.5628], ["F", "4e", 0.4142, 0.7451, 0.6039]]}}, "values": {"formation_energy_eV_per_atom": -3.058, "energy_above_hull_meV_per_atom": 0, "cohesive_energy_eV_per_atom": 4.75, "band_gap_eV": 3.83, "gap_is_direct": true, "least_direct_gap_eV": 3.83, "density_g_per_cm3": 3.0, "volume_Å3_per_atom": 14.41, "magnetic_order": "none", "dimensions_of_bonding": 3, "is_polar": false, "nearest_neighbours_Å": {"V–O": 1.57, "V–F": 1.8, "K–F": 2.69}, "neighbours": {"K": "8 F at 2.69 to 3.15 Å and 3 O (1 at 3.05, 1 at 3.23 and 1 at 3.36 Å) [1 more F at 3.53 Å]", "V": "1 O at 1.57 Å and 5 F (4 at 1.80 to 1.86 and 1 at 2.42 Å)", "O": "1 V at 1.57 Å and 3 K (1 at 3.05, 1 at 3.23 and 1 at 3.36 Å)", "F1, F2 and F3": "1 V at 1.80 to 1.81 Å and 2 K at 2.69 to 2.89 Å", "F4": "2 V at 1.86 and 2.42 Å (133° apart) and 2 K at 2.74 and 3.15 Å"}, "shortest_distances_of_other_pairs_Å": {"K–V": 3.66, "V–V": 3.93}, "lowest_mixture_of_other_formulas": [{"formula": "KVF6", "space_group": "R-3", "share_of_atoms": 0.571, "formation_energy_eV_per_atom": -3.091, "structure_is_by_analogy": true}, {"formula": "KVO2F2", "space_group": "P2_1", "share_of_atoms": 0.429, "formation_energy_eV_per_atom": -2.862, "structure_is_from": "our own calculations"}], "energy_above_that_mixture_meV_per_atom": -65}, "measured": ["Measured: volume 14.67 Å³/atom (diffraction)."], "notes_on_the_results": {"notes": ["DFT reaches this structure both by itself and after a learned potential has taken the relaxation's first steps. No distortion of lower symmetry was looked for, except any that an order of spins or orbitals brings, so the crystal may be unstable against one.", "Through its 1 O and 5 F, V shares corners with 2 V (V–F–V 133°). That count leaves out K.", "No moments survive from a start with parallel spins.", "The band gap is direct, at the zone-boundary point k = (0.5, 0, 0). Here k is in the reciprocal axes of the conventional cell."]}, "run_times": {"relaxation_and_ground_state": ["The learned potential PET-OMat, first guess at the structure, which DFT may not use (28 atoms): 11 s on 4 vCPUs (AMD EPYC).", "r²SCAN single point, 3 runs (28 atoms): from 12 s (24 k-points, spin-polarised) to 16 s (100 k-points) on 16 vCPUs (AMD EPYC), summing to 42 s.", "r²SCAN relaxation, 2 runs (28 atoms): 17 s (16 k-points, 8 steps) and 25 s (24 k-points, 9 steps) on 16 vCPUs (AMD EPYC).", "r²SCAN single point with band energies, 2 runs (28 atoms, 24 k-points): 13 s (bands at 36 k-points) and 19 s (bands at 113 k-points) on 16 vCPUs (AMD EPYC).", "Together these used 32 vCPU-minutes."]}}